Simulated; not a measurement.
{"formula": "Sc3Zr2", "space_group": "R-3m", "property": "magnetic ground state among collinear orders", "method": {"name": "r²SCAN", "program": "dft", "known_error": "On metals with no moment on V to Ni or in an f shell in our tests, it told rightly whether a magnet has a net moment or is an antiferromagnet in 4 of 7, gave moments to 7 of 18 that have no magnetic order, and made weak magnets' moments several times too large. Its competing phases and elements may have used any of our builds. Put on one zero, their energies agreed within 0.13 meV per atom in nine of ten, but about one magnetic run in fifty ended in another state."}, "notes": ["The moments are spins alone, and a site's is that within a sphere whose radius is about 0.4 of its atom's shortest bond.", "A label such as Sc1 counts that element's sites, in the structure's order."], "caution": "Some of these results are doubtful; see the notes after them.", "structure": {"cell": {"a": 3.234, "c": 39.946}, "sites": [["Sc", "3a", 0, 0, 0], ["Sc", "6c", 0, 0, 0.2025], ["Zr", "6c", 0, 0, 0.4002]], "relaxed_in": "r²SCAN", "starting_structure": "a calculated one from the Alexandria database"}, "values": {"magnetic_order": "antiferromagnetic", "kind_of_order_is_decided_in_this_method": true, "net_moment_μB_per_formula_unit": 0.0, "site_moments_μB": {"Sc1": [0.25, -0.25], "Sc2": [0.07, -0.07]}, "list_of_orders": [{"order": "the ground state's order (spins opposed in all of the Sc1–Sc1 pairs at 13.45 Å)", "energy_meV_per_magnetic_atom": -4.7}, {"order": "parallel spins", "energy_meV_per_magnetic_atom": 0}, {"order": "no moments", "energy_meV_per_magnetic_atom": 1.6}]}, "ground_state": {"method": "r²SCAN", "program": "dft", "energy_above_hull_meV_per_atom": 78}, "notes_on_the_results": {"notes": ["By their coarse meshes of k-points, the list's energies can be several meV off.", "Another structure of this formula, one built by analogy with a form of Sc₃Hf₂, in space group C2/c, lies 59 meV per atom below the crystal.", "Spins are parallel out to 12.93 Å, and opposed in all of the Sc1–Sc1 pairs at 13.45 Å and in all at 13.83 Å. The spins form alternating (001) layers, 13.3 Å apart. DFT often gives a metal weak moments that the real one lacks, so this one's may not be real.", "This is the lowest state found from five collinear starts. The list's distances and energies, per magnetic atom, are from rougher runs with fewer k-points, on the structure relaxed from parallel spins. With the full k-points, and relaxed only where that promised a gain, this state lies 6.3 meV per magnetic atom below parallel spins. Relaxing this order promised next to no gain, so its structure is the one to which the parallel start relaxed. The atoms that count as magnetic here are 1/3 of the Sc."]}}